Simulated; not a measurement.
{"material": "amorphous Zr₀.₉Al₀.₁O₁.₉₅ on monolayer WSe₂", "family": "amorphous insulators on monolayer channels", "design": {"channel": "WSe2", "host": "Zr", "guest": "Al", "share": 0.1, "nitrogen": 0}, "what": "one periodic stack of amorphous Zr₀.₉Al₀.₁O₁.₉₅ and monolayer WSe₂, with two interfaces", "formula": "Al4W12Zr36H8O82Se24", "method": "A stack is periodic, with one perfect trigonal prismatic sheet of 12 formula units between the two faces of a film of the insulator. The film was melted and quenched alone by the learned potential PET-MAD, with every mass set to 25 u, and four hydrogens on each face, which extra anions balance (two H₂O in an oxide). Restraints kept it within 21 Å, the anions apart, and each hydrogen on an anion near its face. That potential, with D3's dispersion, laid the sheet on the film and set the stack's height. Then r²SCAN+rVV10 relaxed its atoms for up to about eight steps at Γ, and r²SCAN at one other k-point lined up the sheet and the film's middle by the potentials at their atoms. The insulator's edges are medians over 6 cells of the glass alone, which PET-MAD quenched and r²SCAN relaxed. They are from PBE0 with 1/ε∞ of exact exchange, in one snapshot of PET-MAD's zero-point and 300 K vibrations. The sheet is cut from the 2H crystal, as r²SCAN+rVV10 relaxes that. Its edges are the free sheet's in HSE06, each moved as spin–orbit coupling moves r²SCAN's. The code is our DFT code, but for the crystal, the spin–orbit shifts and the glass's ε∞, which are VASP's.", "check_against_measurements": {"summary": "This method failed its check, against 20 barriers for holes by photoemission on MoS₂ and WS₂ of one or more layers. A change of insulator was 1.31 eV off (root mean square), where 0.5 was allowed and predicting no change gives 1.28. The values were 1.0 eV off, and the worst, one each of TiO₂ and ZnO, 2.5 eV. Three changes of channel on silica were 0.95 eV off, against 0.57. Six conduction edges by internal photoemission were from 0.4 eV too low to 1.4 eV too high. These figures are from before hydrogen was tethered to the anions in the melt. The channel's gap, which the barrier for electrons subtracts, is unchecked, as are the density, the permittivity and the bonds.", "properties": {}}, "caveats": ["The barriers rest on the dipoles of the film's faces, which the potential and the assumed amount of hydrogen set, and the standard errors leave that out. The potential feels no long-range field, and nothing keeps a film unpolarised. So a stack's barriers are for the film's middle, between faces whose own can differ by 2 eV. An insulator that is grown on a sheet may meet it quite differently, and its screening of the sheet's gap isn't included.", "A stack has a gap if r²SCAN gives it over 0.3 eV at its one k-point. The others are averaged in, and the mean is unsound if they are the majority.", "By our own rule, a cell is partly crystallised if its cations' strongest Bragg peak is over half a perfect crystal's. Glassy ones have 0.15 to 0.4 of it, and some lie between.", "The hybrid's gaps of these glasses can miss those of real films by about 2 eV either way. Silica's is 9.9 eV against a measured 8.9 (Afanas'ev and Stesmans, 2000).", "The quick quench leaves defects in some films, such as molecules of water, or silicon with under four anions."], "this_stack": {"electron_barrier_ev": 1.034, "hole_barrier_ev": 2.849, "r2scan_gap_at_one_k_point_ev": 2.296}, "mean_of_all_stacks": {"electron_barrier_ev": 1.138, "hole_barrier_ev": 2.744, "percent_with_a_gap": 100.0}, "partly_crystallised": false, "strongest_bragg_peak_of_the_cations": 0.264, "closest_pair_across_without_hydrogen": {"atoms": "Se–O", "angstrom": 3.0}, "hydrogens_on_no_anion": 0, "oxygens_with_two_or_more_hydrogens": 1, "quench_ps": 13.8, "structure_from_learned_potential": {"lattice_angstrom": [[11.424, 0.0, 0.0], [-5.712, 9.894, 0.0], [0.0, 0.0, 24.618]], "sites_fractional": [["W", 0.1633, 0.6743, 0.0668], ["Se", 0.8292, 0.34, 0.9996], ["Se", 0.8291, 0.3403, 0.1339], ["W", 0.3293, 0.0072, 0.0669], ["Se", 0.9964, 0.6734, 0.9988], ["Se", 0.9965, 0.6763, 0.1327], ["W", 0.1631, 0.1735, 0.0671], ["Se", 0.8281, 0.8399, 0.9988], ["Se", 0.8308, 0.8392, 0.1335], ["W", 0.3294, 0.5067, 0.0676], ["Se", 0.996, 0.1732, 0.9997], ["Se", 0.9958, 0.1732, 0.1347], ["W", 0.495, 0.8393, 0.068], ["Se", 0.163, 0.5065, 0.9997], ["Se", 0.162, 0.5074, 0.1346], ["W", 0.4956, 0.34, 0.0672], ["Se", 0.1645, 0.0088, 0.9986], ["Se", 0.1621, 0.0063, 0.1343], ["W", 0.6624, 0.6732, 0.067], ["Se", 0.3296, 0.3407, 0.9997], ["Se", 0.3292, 0.34, 0.1351], ["W", 0.8295, 0.0063, 0.0671], ["Se", 0.4955, 0.6733, 0.0], ["Se", 0.4966, 0.6735, 0.1352], ["W", 0.6619, 0.1738, 0.0671], ["Se", 0.3305, 0.8406, 0.9995], ["Se", 0.3285, 0.8404, 0.135], ["W", 0.8295, 0.5074, 0.0666], ["Se", 0.4963, 0.1739, 0.9994], ["Se", 0.4957, 0.1734, 0.1347], ["W", 0.9971, 0.8421, 0.0655], ["Se", 0.6623, 0.5066, 0.9994], ["Se", 0.6635, 0.5071, 0.1345], ["W", 0.9962, 0.3401, 0.0671], ["Se", 0.6612, 0.0058, 0.0011], ["Se", 0.6627, 0.0073, 0.1346], ["Zr", 0.2515, 0.8479, 0.6738], ["O", 0.727, 0.5706, 0.3555], ["O", 0.156, 0.3805, 0.6771], ["Zr", 0.8061, 0.478, 0.3971], ["Zr", 0.5523, 0.3056, 0.7848], ["O", 0.2547, 0.7187, 0.2921], ["Zr", 0.5617, 0.5345, 0.6983], ["Zr", 0.8925, 0.6421, 0.6214], ["O", 0.0712, 0.925, 0.4108], ["O", 0.8641, 0.3993, 0.34], ["Zr", 0.2683, 0.5718, 0.6366], ["O", 0.837, 0.8789, 0.8156], ["Zr", 0.2304, 0.1647, 0.7551], ["O", 0.0827, 0.4553, 0.5879], ["O", 0.097, 0.7807, 0.6144], ["O", 0.1606, 0.2224, 0.5839], ["Zr", 0.0944, 0.5441, 0.5128], ["O", 0.7832, 0.1494, 0.8932], ["O", 0.3754, 0.1461, 0.7909], ["O", 0.8158, 0.7928, 0.457], ["O", 0.3863, 0.4162, 0.5137], ["O", 0.4801, 0.4444, 0.2828], ["O", 0.524, 0.3154, 0.5447], ["O", 0.4992, 0.7142, 0.2989], ["O", 0.6939, 0.6401, 0.6316], ["O", 0.1944, 0.3115, 0.7838], ["O", 0.7072, 0.9134, 0.7078], ["O", 0.2922, 0.597, 0.5315], ["O", 0.4056, 0.5832, 0.7083], ["O", 0.9229, 0.6535, 0.4389], ["O", 0.683, 0.9741, 0.4889], ["O", 0.1914, 0.647, 0.6907], ["O", 0.4255, 0.8995, 0.7114], ["O", 0.3326, 0.5452, 0.374], ["O", 0.4558, 0.4044, 0.6326], ["Zr", 0.3753, 0.5521, 0.4604], ["Zr", 0.4408, 0.2942, 0.461], ["O", 0.8948, 0.3844, 0.7687], ["O", 0.91, 0.8076, 0.672], ["Zr", 0.6588, 0.8289, 0.7931], ["O", 0.9064, 0.4037, 0.4724], ["O", 0.9203, 0.1688, 0.7963], ["O", 0.8649, 0.1882, 0.5583], ["O", 0.2348, 0.0774, 0.5349], ["Zr", 0.755, 0.2043, 0.818], ["O", 0.5556, 0.929, 0.3598], ["O", 0.3127, 0.7688, 0.6024], ["Zr", 0.9209, 0.8098, 0.7582], ["Al", 0.9168, 0.2776, 0.3331], ["O", 0.94, 0.5869, 0.5426], ["O", 0.7638, 0.4214, 0.6109], ["Zr", 0.7199, 0.9411, 0.3189], ["O", 0.4531, 0.132, 0.4403], ["O", 0.4807, 0.674, 0.8226], ["O", 0.49, 0.4771, 0.4182], ["O", 0.8938, 0.2513, 0.6828], ["O", 0.9103, 0.9752, 0.3532], ["Zr", 0.6526, 0.0825, 0.5697], ["Zr", 0.3743, 0.7493, 0.3573], ["O", 0.6423, 0.2019, 0.7447], ["Zr", 0.1381, 0.787, 0.4111], ["O", 0.6968, 0.6953, 0.7435], ["Zr", 0.2283, 0.8965, 0.5524], ["Zr", 0.7411, 0.4021, 0.5269], ["Zr", 0.0404, 0.3305, 0.7478], ["O", 0.3323, 0.0193, 0.6188], ["O", 0.8149, 0.8713, 0.5566], ["O", 0.2574, 0.2257, 0.4189], ["Zr", 0.7759, 0.8612, 0.64], ["O", 0.564, 0.6906, 0.5108], ["Zr", 0.3443, 0.5219, 0.7823], ["O", 0.6473, 0.8751, 0.8845], ["O", 0.1632, 0.4476, 0.457], ["O", 0.0845, 0.4163, 0.3156], ["O", 0.4576, 0.6346, 0.606], ["Zr", 0.5422, 0.5293, 0.5662], ["O", 0.9251, 0.6572, 0.7969], ["Zr", 0.8536, 0.1983, 0.4677], ["Zr", 0.0683, 0.104, 0.4081], ["O", 0.2714, 0.1725, 0.6788], ["Al", 0.8857, 0.7094, 0.5008], ["Zr", 0.5294, 0.0109, 0.4363], ["O", 0.9981, 0.2546, 0.3938], ["O", 0.1586, 0.5216, 0.7838], ["O", 0.6443, 0.0072, 0.7915], ["O", 0.7244, 0.1515, 0.4095], ["O", 0.122, 0.8122, 0.7352], ["O", 0.9581, 0.5339, 0.2336], ["O", 0.1398, 0.6091, 0.3881], ["O", 0.4541, 0.9589, 0.5262], ["Zr", 0.7724, 0.3471, 0.6857], ["Zr", 0.5376, 0.5659, 0.3445], ["O", 0.617, 0.9068, 0.6028], ["Zr", 0.6116, 0.022, 0.707], ["O", 0.8203, 0.1329, 0.2981], ["O", 0.3297, 0.8908, 0.3932], ["O", 0.7275, 0.8799, 0.2438], ["Zr", 0.8667, 0.7815, 0.378], ["Al", 0.7196, 0.8406, 0.4963], ["O", 0.9434, 0.0465, 0.6265], ["O", 0.9236, 0.5547, 0.6869], ["O", 0.4289, 0.7551, 0.4463], ["Zr", 0.0148, 0.2582, 0.618], ["O", 0.4604, 0.4238, 0.7719], ["O", 0.6806, 0.2039, 0.5069], ["Zr", 0.0621, 0.5888, 0.3021], ["O", 0.649, 0.4179, 0.7151], ["O", 0.0026, 0.7142, 0.3417], ["O", 0.6808, 0.7626, 0.3635], ["O", 0.659, 0.2986, 0.8452], ["O", 0.6456, 0.1576, 0.6419], ["Zr", 0.0242, 0.03, 0.5496], ["O", 0.0568, 0.0092, 0.7618], ["O", 0.0241, 0.854, 0.5307], ["O", 0.9767, 0.0947, 0.4798], ["Zr", 0.4535, 0.78, 0.5457], ["Zr", 0.3359, 0.2076, 0.6028], ["O", 0.7315, 0.5868, 0.5334], ["Al", 0.1464, 0.4484, 0.3847], ["Zr", 0.0438, 0.6118, 0.7557], ["O", 0.657, 0.3931, 0.4494], ["O", 0.1779, 0.7487, 0.4911], ["H", 0.4521, 0.412, 0.2465], ["H", 0.7993, 0.9515, 0.2232], ["H", 0.4561, 0.6903, 0.2638], ["H", 0.8626, 0.473, 0.2309], ["H", 0.9231, 0.0856, 0.8026], ["H", 0.5534, 0.8355, 0.8942], ["H", 0.691, 0.9733, 0.8916], ["H", 0.8679, 0.1581, 0.9044]]}, "structure_after_r2scan": {"lattice_angstrom": [[11.424, 0.0, 0.0], [-5.712, 9.894, 0.0], [0.0, 0.0, 24.618]], "sites_fractional": [["W", 0.1457, 0.6787, 0.0632], ["Se", 0.8123, 0.3452, 0.9955], ["Se", 0.8121, 0.3454, 0.1306], ["W", 0.313, 0.0124, 0.0632], ["Se", 0.9798, 0.6784, 0.9944], ["Se", 0.9797, 0.6815, 0.13], ["W", 0.147, 0.1789, 0.0632], ["Se", 0.8123, 0.8456, 0.9947], ["Se", 0.8147, 0.8449, 0.1297], ["W", 0.3122, 0.5119, 0.0636], ["Se", 0.98, 0.1789, 0.9962], ["Se", 0.9795, 0.1785, 0.1311], ["W", 0.4783, 0.8446, 0.0645], ["Se", 0.1459, 0.5119, 0.9954], ["Se", 0.146, 0.5126, 0.1314], ["W", 0.4796, 0.3456, 0.0632], ["Se", 0.1479, 0.0136, 0.9946], ["Se", 0.1456, 0.0115, 0.1307], ["W", 0.6461, 0.6788, 0.063], ["Se", 0.3132, 0.3461, 0.9954], ["Se", 0.3129, 0.3453, 0.1313], ["W", 0.8119, 0.0115, 0.0633], ["Se", 0.4785, 0.6788, 0.996], ["Se", 0.4796, 0.6779, 0.1318], ["W", 0.6452, 0.1787, 0.0636], ["Se", 0.3133, 0.8454, 0.9957], ["Se", 0.3112, 0.8452, 0.1316], ["W", 0.8132, 0.5129, 0.0629], ["Se", 0.4797, 0.179, 0.9952], ["Se", 0.4788, 0.1789, 0.1313], ["W", 0.9804, 0.8464, 0.0617], ["Se", 0.6461, 0.5122, 0.9951], ["Se", 0.6465, 0.5125, 0.131], ["W", 0.9796, 0.346, 0.0635], ["Se", 0.6429, 0.0108, 0.9971], ["Se", 0.6461, 0.0123, 0.1319], ["Zr", 0.2546, 0.8465, 0.6754], ["O", 0.732, 0.5715, 0.3566], ["O", 0.1588, 0.3775, 0.6784], ["Zr", 0.8096, 0.4778, 0.398], ["Zr", 0.5577, 0.3043, 0.786], ["O", 0.2585, 0.7205, 0.2927], ["Zr", 0.5644, 0.5326, 0.6997], ["Zr", 0.8966, 0.6408, 0.6231], ["O", 0.0752, 0.9252, 0.4119], ["O", 0.8717, 0.4008, 0.3418], ["Zr", 0.2727, 0.5703, 0.6397], ["O", 0.8435, 0.8793, 0.8157], ["Zr", 0.2372, 0.1644, 0.7568], ["O", 0.0884, 0.4544, 0.5892], ["O", 0.1009, 0.7795, 0.616], ["O", 0.1636, 0.2209, 0.5849], ["Zr", 0.099, 0.5431, 0.5141], ["O", 0.788, 0.1435, 0.8929], ["O", 0.382, 0.1431, 0.7913], ["O", 0.8201, 0.7914, 0.4584], ["O", 0.3898, 0.4163, 0.5144], ["O", 0.4874, 0.4419, 0.2849], ["O", 0.5291, 0.3173, 0.5457], ["O", 0.5031, 0.7125, 0.2997], ["O", 0.6966, 0.6389, 0.6327], ["O", 0.1953, 0.3081, 0.7851], ["O", 0.7113, 0.9096, 0.7094], ["O", 0.2968, 0.5968, 0.5317], ["O", 0.4075, 0.5805, 0.7104], ["O", 0.9275, 0.6526, 0.4399], ["O", 0.6859, 0.9717, 0.4909], ["O", 0.1966, 0.6464, 0.6935], ["O", 0.4307, 0.9001, 0.7112], ["O", 0.3371, 0.5452, 0.3748], ["O", 0.4588, 0.4033, 0.6336], ["Zr", 0.3802, 0.5532, 0.4611], ["Zr", 0.4452, 0.2933, 0.462], ["O", 0.8981, 0.3824, 0.7693], ["O", 0.9134, 0.805, 0.6733], ["Zr", 0.6633, 0.8262, 0.7945], ["O", 0.9108, 0.4021, 0.4746], ["O", 0.9226, 0.1657, 0.7965], ["O", 0.8704, 0.1833, 0.5589], ["O", 0.2382, 0.0762, 0.5364], ["Zr", 0.7582, 0.2003, 0.8193], ["O", 0.558, 0.9269, 0.3604], ["O", 0.3146, 0.7654, 0.6039], ["Zr", 0.9269, 0.809, 0.7594], ["Al", 0.9238, 0.279, 0.333], ["O", 0.9437, 0.5873, 0.5436], ["O", 0.7682, 0.4216, 0.6121], ["Zr", 0.7239, 0.9415, 0.3199], ["O", 0.4592, 0.131, 0.4432], ["O", 0.4857, 0.6703, 0.8237], ["O", 0.4939, 0.4759, 0.4189], ["O", 0.8957, 0.2468, 0.6838], ["O", 0.9143, 0.9747, 0.3541], ["Zr", 0.6559, 0.0795, 0.5705], ["Zr", 0.3768, 0.7483, 0.3568], ["O", 0.6464, 0.1999, 0.7454], ["Zr", 0.1414, 0.7866, 0.4117], ["O", 0.7001, 0.6912, 0.7452], ["Zr", 0.2313, 0.8947, 0.5538], ["Zr", 0.7451, 0.4013, 0.5283], ["Zr", 0.0431, 0.3275, 0.7489], ["O", 0.3353, 0.0175, 0.6199], ["O", 0.8188, 0.8707, 0.5576], ["O", 0.2623, 0.2241, 0.4203], ["Zr", 0.7796, 0.86, 0.6411], ["O", 0.5678, 0.6895, 0.5125], ["Zr", 0.3464, 0.5183, 0.7848], ["O", 0.654, 0.8717, 0.8846], ["O", 0.168, 0.4494, 0.4573], ["O", 0.0904, 0.4177, 0.3158], ["O", 0.4599, 0.6323, 0.6077], ["Zr", 0.5461, 0.5276, 0.5671], ["O", 0.9301, 0.6565, 0.7988], ["Zr", 0.8571, 0.1965, 0.4688], ["Zr", 0.0733, 0.105, 0.4078], ["O", 0.2749, 0.1716, 0.6801], ["Al", 0.8902, 0.708, 0.5021], ["Zr", 0.5299, 0.0046, 0.4373], ["O", 0.0032, 0.2563, 0.3944], ["O", 0.1612, 0.5177, 0.7856], ["O", 0.6475, 0.0043, 0.7917], ["O", 0.7259, 0.146, 0.4117], ["O", 0.1247, 0.81, 0.7364], ["O", 0.9644, 0.5367, 0.2338], ["O", 0.1451, 0.6101, 0.3878], ["O", 0.4581, 0.9565, 0.5283], ["Zr", 0.7757, 0.3453, 0.6866], ["Zr", 0.5434, 0.5672, 0.3454], ["O", 0.6215, 0.9059, 0.6058], ["Zr", 0.6171, 0.0202, 0.7072], ["O", 0.824, 0.1327, 0.2994], ["O", 0.3334, 0.89, 0.3943], ["O", 0.731, 0.8729, 0.2466], ["Zr", 0.8714, 0.7821, 0.3791], ["Al", 0.7234, 0.8389, 0.4973], ["O", 0.9476, 0.0446, 0.6282], ["O", 0.9279, 0.5525, 0.6883], ["O", 0.4348, 0.756, 0.4472], ["Zr", 0.0181, 0.2565, 0.6191], ["O", 0.4604, 0.4181, 0.7721], ["O", 0.6867, 0.2044, 0.5092], ["Zr", 0.0655, 0.5892, 0.3018], ["O", 0.6523, 0.4159, 0.7159], ["O", 0.0071, 0.7149, 0.3426], ["O", 0.6849, 0.7633, 0.3659], ["O", 0.6641, 0.2964, 0.8461], ["O", 0.6502, 0.1567, 0.6425], ["Zr", 0.0273, 0.0295, 0.5503], ["O", 0.0633, 0.0088, 0.7622], ["O", 0.028, 0.8533, 0.5318], ["O", 0.981, 0.0924, 0.4796], ["Zr", 0.4565, 0.7775, 0.5478], ["Zr", 0.3389, 0.2061, 0.6043], ["O", 0.7351, 0.5861, 0.5341], ["Al", 0.1511, 0.4497, 0.385], ["Zr", 0.0468, 0.6088, 0.7579], ["O", 0.6619, 0.3925, 0.4506], ["O", 0.1817, 0.7474, 0.4918], ["H", 0.5009, 0.4243, 0.248], ["H", 0.8054, 0.9363, 0.2245], ["H", 0.4698, 0.6909, 0.263], ["H", 0.8774, 0.4699, 0.2203], ["H", 0.9257, 0.0829, 0.8039], ["H", 0.5611, 0.8272, 0.8965], ["H", 0.6963, 0.9694, 0.8928], ["H", 0.8722, 0.1553, 0.9068]]}, "definitions": "The barrier for holes is the channel's valence edge less the insulator's, and that for electrons is the insulator's conduction edge less the channel's. By our own rule, the glass's valence edge passes over one filled level for every 20 anions, which in oxides usually puts it 0.2 to 0.7 eV under the highest, and with nitrogen can put it further. Its conduction edge passes over up to as many empty levels that are spread over fewer than ten atoms.", "run_times": ["r²SCAN and HSE06 on the channel in our DFT code, 2 runs (3 to 12 atoms): 24 to 45 s each on 16 vCPUs (AMD EPYC, Intel Xeon).", "melt, quench and vibrations of the glass with PET-MAD, 6 runs (103 atoms): 2,084 to 2,220 s each on 4 vCPUs (AMD EPYC).", "r²SCAN relaxation of the glass in our DFT code, 6 runs (103 atoms): 127 to 911 s each on 16 vCPUs (AMD EPYC, Intel Xeon).", "levels of the glass in our DFT code, once with HSE06 and twice with dielectric-dependent PBE0, 6 runs (103 atoms): 203 to 425 s each on 16 vCPUs (AMD EPYC, Intel Xeon).", "melt and quench of the film with PET-MAD, 16 runs (130 atoms): 946 to 2,653 s each on 4 vCPUs (AMD EPYC, Intel Xeon).", "relaxation of the sheet on the film with PET-MAD and D3, 16 runs (166 atoms): 270 to 628 s each on 4 vCPUs (AMD EPYC, Intel Xeon).", "r²SCAN+rVV10 relaxation of the stack in our DFT code, 16 runs (166 atoms): 73 to 210 s each on 16 vCPUs (AMD EPYC, Intel Xeon)."]}